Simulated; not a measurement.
{"material": "amorphous W₇₄P₁₈Pt₈", "nominal_atomic_percent": {"P": 18.0, "Pt": 8.0, "W": 74.0}, "how_its_cells_were_made": "The learned potential PET-MAD-S 1.6 cooled 6 melts of about 100 atoms (starting temperature 2900 to 3600 K) at 32 to 40 K/ps, with its pressure corrected to DFT's, to 45% of their starting temperature, and then to 300 K in a few ps. VASP, in r²SCAN at one k-point, without spin, then relaxed each glass's atoms and volume at 0 K. So fast a quench leaves more disorder than a real glass has, and the composition may really crystallise or unmix.", "cell": "Number 1 of 6. One cell's values scatter about the glass's.", "atoms_in_the_cell": {"P": 18, "Pt": 8, "W": 74}, "structure": {"method": "A learned potential's quench, relaxed in r²SCAN by VASP.", "cubic_cell_side_angstrom": 11.595, "positions_angstrom": {"P": [[2.38, 7.02, 4.66], [0.92, 4.57, 3.22], [10.79, 6.02, 6.4], [5.06, 1.38, 9.51], [9.92, 0.51, 3.88], [7.74, 2.08, 11.52], [5.62, 4.45, 3.32], [6.09, 11.46, 5.22], [3.37, 5.23, 7.0], [8.97, 3.51, 5.33], [3.05, 10.75, 7.96], [7.96, 9.51, 8.0], [5.89, 2.89, 5.56], [0.38, 8.79, 7.08], [3.89, 2.13, 1.7], [1.57, 2.57, 10.55], [10.6, 10.17, 11.31], [3.37, 5.48, 0.44]], "Pt": [[6.93, 6.36, 3.86], [0.37, 1.49, 2.13], [2.6, 0.08, 2.95], [10.26, 6.53, 11.29], [11.19, 5.89, 8.82], [8.81, 4.69, 9.09], [8.49, 6.71, 1.7], [10.72, 9.92, 3.62]], "W": [[5.52, 0.84, 0.17], [7.7, 1.65, 4.34], [4.73, 7.67, 4.63], [6.4, 2.74, 1.87], [2.23, 2.56, 3.76], [11.07, 3.77, 10.49], [4.48, 7.32, 7.26], [8.15, 10.42, 4.44], [7.56, 2.99, 7.25], [0.08, 7.77, 4.93], [4.84, 1.51, 3.91], [4.8, 3.56, 8.26], [8.74, 8.88, 10.37], [1.92, 3.56, 1.2], [6.22, 8.43, 2.27], [8.44, 5.69, 6.13], [1.57, 6.53, 10.45], [1.08, 2.2, 6.4], [10.55, 3.67, 7.21], [6.51, 5.71, 8.2], [3.34, 5.14, 3.53], [4.57, 10.15, 3.95], [0.66, 10.58, 1.39], [8.38, 4.21, 3.1], [9.12, 1.83, 2.01], [8.91, 7.25, 8.33], [4.59, 7.81, 11.31], [10.93, 1.21, 11.35], [2.49, 0.72, 0.26], [7.12, 7.92, 6.22], [4.12, 10.2, 1.3], [1.99, 8.85, 0.18], [6.45, 9.68, 11.57], [3.07, 0.31, 5.76], [8.87, 1.89, 9.28], [8.51, 4.34, 0.32], [9.84, 9.59, 6.46], [6.53, 3.78, 10.29], [9.82, 11.07, 8.92], [8.94, 7.98, 4.17], [1.81, 4.06, 8.55], [3.51, 3.12, 5.95], [5.52, 5.25, 5.79], [5.72, 5.76, 1.26], [5.25, 1.17, 7.17], [1.25, 6.33, 1.56], [8.5, 11.51, 11.45], [10.52, 5.84, 3.65], [0.69, 11.11, 7.32], [11.53, 1.7, 8.79], [4.05, 10.59, 10.19], [10.9, 7.96, 1.82], [11.4, 8.6, 9.43], [6.73, 11.16, 9.33], [6.01, 8.35, 9.18], [10.82, 4.05, 1.46], [1.82, 9.05, 3.24], [1.2, 4.86, 5.6], [0.65, 0.1, 4.77], [10.08, 1.15, 6.38], [5.18, 9.85, 6.98], [1.67, 6.81, 7.46], [8.66, 9.66, 1.82], [1.09, 10.94, 9.98], [2.74, 1.46, 8.67], [7.29, 6.5, 10.71], [6.67, 11.38, 2.33], [2.61, 9.2, 6.04], [10.97, 2.85, 4.21], [2.86, 8.55, 9.06], [7.79, 0.21, 7.04], [4.08, 5.87, 9.57], [3.94, 3.28, 10.88], [3.61, 7.5, 2.2]]}}, "density": {"method": "The volume that VASP's r²SCAN gave after the learned potential's quench.", "known_error": "Against 31 measured amorphous metals it was 3% high on average, and its root-mean-square error in a change was 9%.", "g_per_cm3": 16.7}, "resistivity": {"method": "Calculated by the Kubo–Greenwood formula, in r²SCAN without spin, by our plane-wave PAW DFT code, at 500 eV on a shifted 3×3×3 mesh. The formula's delta function is broadened to a half-width of 0.1 eV at 1/e of its height. The conductivity is averaged over the axes. The structure is VASP's relaxed one, with no thermal motion, so the temperature enters only by the Fermi function. Spin–orbit coupling, localisation beyond the cell, and a real sample's impurities, voids and surfaces are left out.", "known_error": "It narrowly missed our bar on 93 measured amorphous metals with under 40% of Mn, Fe and Co. It was about 10% low on average, and the root-mean-square error of the logarithm was 26% (32% among films), against 53% for one constant. By a split made afterwards, the 71 that are based on transition metals give 21% against 28%, with 83% of clearly different pairs in the right order, where our bar is 85%. All ten that measure over 300 µΩ cm came out at 0.4 to 0.7 of that. Only one of the 93 held nitrogen, and none was a boride or phosphide of an early transition metal.", "cautions": ["Some of these results are doubtful; see the notes after them."], "at_300_k_microohm_cm": 165.0, "at_other_broadenings_microohm_cm": {"0.05 eV": 174.0, "0.2 eV": 158.0, "0.4 eV": 152.0}, "notes_on_the_results": {"cautions": ["In this cell, the program found no broadening at which the conductivity is level at 300 K.", "Among the checked alloys that were calculated at 100 to 200 µΩ cm, one constant did as well as this method (22%), so a small difference from another such alloy may not be real."]}}, "density_of_states": {"method": "Our sums over the same levels, in r²SCAN without spin, by our plane-wave PAW DFT code, each broadened by exp(−x²/s²) with s = 0.15 eV, and counting both spins.", "known_error": "It wasn't checked against measurements. A measured Sommerfeld coefficient is larger than the bare one, by the electrons' coupling to vibrations and spins.", "at_the_fermi_level_per_ev_and_atom": 0.58}, "run_times": ["r²SCAN ground state and Kubo–Greenwood sums in our DFT code (100 atoms): 281 s on 16 vCPUs (AMD EPYC)."]}